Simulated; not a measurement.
{"formula": "TiH2", "space_group": "Fm-3m", "property": "cell", "units": {"volume": "Å³ per atom", "a": "Å"}, "notes": ["A calculated cell leaves out zero-point and thermal expansion, unless its method names them.", "The starting structure is a calculated one from the Materials Project, with 3 atoms in the primitive cell.", "Each ground state has the lowest of a few collinear magnetic orders, which needn't be the real crystal's.", "A method without structure_from relaxed the crystal itself. Its time sums all of its runs on this crystal, with any search of magnetic orders. A method with structure_from starts from that ground state, whose runs its time leaves out, and so does one with relaxed_again_from, which then relaxes the crystal by its own method. Runs on elements and free atoms, which many crystals share, are mostly left out too. Machines differ, so like runs' times can differ severalfold. K-points are counted before symmetry."], "calculated": {"learned potentials": [{"method": "MACE-MPA-0 (a learned potential that was trained on PBE), at its own relaxed structure and not DFT's", "program": "UPET 0.3.1; MACE 0.3.16; ASE 3.30", "calculation": "a look by learned potentials", "values": {"volume": 7.09}, "vCPU_hours": 0.32, "longest_run": "The learned potentials MACE-MPA-0, PET-MAD, PET-OMat and PET-OMATPES, relaxation in each (16 atoms): 51 s on 4 vCPUs (AMD EPYC)", "time_is_shared_with": ["PET-OMATPES", "PET-OMat"]}, {"method": "PET-OMat (a learned potential that was trained on PBE), at its own relaxed structure and not DFT's", "program": "UPET 0.3.1; MACE 0.3.16; ASE 3.30", "calculation": "a look by learned potentials", "values": {"volume": 7.24}, "vCPU_hours": 0.32, "longest_run": "The learned potentials MACE-MPA-0, PET-MAD, PET-OMat and PET-OMATPES, relaxation in each (16 atoms): 51 s on 4 vCPUs (AMD EPYC)", "time_is_shared_with": ["PET-OMATPES", "MACE-MPA-0"]}, {"method": "PET-OMATPES (a learned potential that was trained on r²SCAN), at its own relaxed structure and not DFT's", "program": "UPET 0.3.1; MACE 0.3.16; ASE 3.30", "calculation": "a look by learned potentials", "values": {"volume": 7.14}, "vCPU_hours": 0.32, "longest_run": "The learned potentials MACE-MPA-0, PET-MAD, PET-OMat and PET-OMATPES, relaxation in each (16 atoms): 51 s on 4 vCPUs (AMD EPYC)", "time_is_shared_with": ["PET-OMat", "MACE-MPA-0"]}], "the local density approximation": [{"method": "LDA", "program": "our DFT code", "values": {"volume": 6.82, "a": 4.341}, "magnetic_order": "none", "vCPU_hours": 0.04, "longest_run": "Our DFT code, LDA relaxation (3 atoms, 12×12×12 k-mesh, 7 steps): 3 s on 4 vCPUs (AMD EPYC)"}], "GGAs": [{"method": "AM05", "program": "VASP 6.6.1", "values": {"volume": 6.97, "a": 4.374}, "magnetic_order": "none"}, {"method": "BLYP", "program": "our DFT code", "values": {"volume": 7.46, "a": 4.473}, "magnetic_order": "none", "vCPU_hours": 0.062, "longest_run": "Our DFT code, BLYP single point (3 atoms, 432 k-points, spin-polarised): 6 s on 4 vCPUs (AMD EPYC)"}, {"method": "PBE", "program": "VASP 6.6.1", "values": {"volume": 7.2, "a": 4.421}, "magnetic_order": "none"}, {"method": "PBE", "program": "our DFT code", "values": {"volume": 7.21, "a": 4.422}, "magnetic_order": "none", "vCPU_hours": 0.057, "longest_run": "Our DFT code, PBE relaxation (3 atoms, 21×21×21 k-mesh, spin-polarised, 5 steps): 6 s on 4 vCPUs (AMD EPYC)"}, {"method": "PBEsol", "program": "our DFT code", "values": {"volume": 6.98, "a": 4.376}, "magnetic_order": "none", "vCPU_hours": 0.053, "longest_run": "Our DFT code, PBEsol relaxation (3 atoms, 21×21×21 k-mesh, spin-polarised, 5 steps): 5 s on 4 vCPUs (AMD EPYC)"}, {"method": "PBEsol", "program": "VASP 6.6.1", "values": {"volume": 6.98, "a": 4.375}, "magnetic_order": "none"}, {"method": "revPBE", "program": "our DFT code", "values": {"volume": 7.32, "a": 4.445}, "magnetic_order": "ferromagnetic, undecided", "vCPU_hours": 0.064, "longest_run": "Our DFT code, revPBE single point (3 atoms, 432 k-points, spin-polarised): 6 s on 4 vCPUs (AMD EPYC)"}, {"method": "RPBE", "program": "our DFT code", "values": {"volume": 7.36, "a": 4.454}, "magnetic_order": "ferromagnetic, undecided", "vCPU_hours": 0.051, "longest_run": "Our DFT code, RPBE relaxation (3 atoms, 21×21×21 k-mesh, spin-polarised, 5 steps): 6 s on 4 vCPUs (AMD EPYC)"}], "GGAs with dispersion forces": [{"method": "BEEF-vdW", "program": "VASP 6.6.1", "values": {"volume": 7.23, "a": 4.426}, "magnetic_order": "ferromagnetic, undecided"}, {"method": "optB86b-vdW", "program": "VASP 6.6.1", "values": {"volume": 7.11, "a": 4.402}, "magnetic_order": "none"}, {"method": "optB88-vdW", "program": "VASP 6.6.1", "values": {"volume": 7.19, "a": 4.419}, "magnetic_order": "none"}, {"method": "PBE+D3", "program": "our DFT code", "values": {"volume": 6.89, "a": 4.356}, "magnetic_order": "none", "vCPU_hours": 0.041, "longest_run": "Our DFT code, PBE+D3 relaxation (3 atoms, 22×22×22 k-mesh, 4 steps): 4 s on 4 vCPUs (AMD EPYC)"}, {"method": "rev-vdW-DF2", "program": "VASP 6.6.1", "values": {"volume": 7.12, "a": 4.404}, "magnetic_order": "none"}, {"method": "revPBE+D3", "program": "our DFT code", "values": {"volume": 6.68, "a": 4.312}, "magnetic_order": "none", "vCPU_hours": 0.04, "longest_run": "Our DFT code, revPBE+D3 relaxation (3 atoms, 22×22×22 k-mesh, 4 steps): 4 s on 4 vCPUs (AMD EPYC)"}, {"method": "rVV10", "program": "VASP 6.6.1", "values": {"volume": 7.32, "a": 4.446}, "magnetic_order": "none"}, {"method": "vdW-DF-cx", "program": "VASP 6.6.1", "values": {"volume": 7.04, "a": 4.388}, "magnetic_order": "none"}, {"method": "vdW-DF2", "program": "VASP 6.6.1", "values": {"volume": 7.65, "a": 4.512}, "magnetic_order": "ferromagnetic, undecided"}, {"method": "vdW-DF3-opt2", "program": "VASP 6.6.1", "values": {"volume": 7.09, "a": 4.398}, "magnetic_order": "none"}], "meta-GGAs": [{"method": "LAK", "program": "VASP 6.6.1", "values": {"volume": 7.31, "a": 4.443}, "magnetic_order": "ferromagnetic, undecided"}, {"method": "MS2", "program": "VASP 6.6.1", "notes": ["In our tests on magnetic metals, MS2's runs in VASP on one structure settled in states up to 0.17 eV per atom apart."], "values": {"volume": 7.09, "a": 4.399}, "magnetic_order": "ferromagnetic, undecided"}, {"method": "OFR2", "program": "VASP 6.6.1", "values": {"volume": 7.01, "a": 4.382}, "magnetic_order": "none"}, {"method": "revTPSS", "program": "VASP 6.6.1", "values": {"volume": 7.12, "a": 4.405}, "magnetic_order": "none"}, {"method": "r²SCAN", "program": "our DFT code", "values": {"volume": 7.13, "a": 4.405}, "magnetic_order": "ferromagnetic, undecided", "vCPU_hours": 0.056, "longest_run": "Our DFT code, r²SCAN relaxation (3 atoms, 21×21×21 k-mesh, spin-polarised, 4 steps): 7 s on 4 vCPUs (AMD EPYC)"}, {"method": "r²SCAN", "program": "VASP 6.6.1", "values": {"volume": 7.12, "a": 4.404}, "magnetic_order": "ferromagnetic, undecided"}, {"method": "r²SCAN", "program": "ABINIT 10.8.3", "values": {"volume": 7.16, "a": 4.413}, "magnetic_order": "ferromagnetic, undecided"}, {"method": "r²SCAN+D3", "program": "our DFT code", "values": {"volume": 6.98, "a": 4.376}, "magnetic_order": "ferromagnetic, undecided", "vCPU_hours": 0.051, "longest_run": "Our DFT code, r²SCAN+D3 relaxation (3 atoms, 21×21×21 k-mesh, spin-polarised, 5 steps): 7 s on 4 vCPUs (AMD EPYC)"}, {"method": "r²SCAN+D4", "program": "our DFT code", "values": {"volume": 7.05, "a": 4.39}, "magnetic_order": "ferromagnetic, undecided", "vCPU_hours": 0.05, "longest_run": "Our DFT code, r²SCAN+D4 relaxation (3 atoms, 21×21×21 k-mesh, spin-polarised, 5 steps): 7 s on 4 vCPUs (AMD EPYC)"}, {"method": "r²SCAN+rVV10", "program": "our DFT code", "values": {"volume": 7.08, "a": 4.396}, "magnetic_order": "ferromagnetic, undecided", "vCPU_hours": 0.096, "longest_run": "Our DFT code, r²SCAN+rVV10 relaxation (3 atoms, 21×21×21 k-mesh, spin-polarised, 5 steps): 11 s on 16 vCPUs (Intel Xeon)"}, {"method": "SCAN", "program": "VASP 6.6.1", "values": {"volume": 7.06, "a": 4.391}, "magnetic_order": "ferromagnetic, undecided"}], "hybrid functionals": [{"method": "B3LYP", "program": "our DFT code", "values": {"volume": 7.21, "a": 4.424}, "magnetic_order": "ferromagnetic", "vCPU_hours": 1.2, "longest_run": "Our DFT code, B3LYP relaxation (3 atoms, 10×10×10 k-mesh, spin-polarised, 4 steps): 1.9 min on 16 vCPUs (Intel Xeon)"}, {"method": "HSE06", "program": "our DFT code", "values": {"volume": 7.01, "a": 4.381}, "magnetic_order": "ferromagnetic", "vCPU_hours": 1.0, "longest_run": "Our DFT code, HSE06 single point (3 atoms, 10×10×10 k-mesh, spin-polarised): 59 s on 16 vCPUs (Intel Xeon)"}, {"method": "HSE06", "program": "VASP 6.6.1", "values": {"volume": 7.0, "a": 4.38}, "magnetic_order": "ferromagnetic"}, {"method": "HSE06+D3", "program": "our DFT code", "values": {"volume": 6.66, "a": 4.306}, "magnetic_order": "ferromagnetic", "vCPU_hours": 1.3, "longest_run": "Our DFT code, HSE06+D3 relaxation (3 atoms, 10×10×10 k-mesh, 5 steps): 81 s on 16 vCPUs (Intel Xeon)"}, {"method": "HSEsol", "program": "our DFT code", "values": {"volume": 6.86, "a": 4.35}, "magnetic_order": "ferromagnetic", "vCPU_hours": 0.97, "longest_run": "Our DFT code, HSEsol relaxation (3 atoms, 10×10×10 k-mesh, spin-polarised, 5 steps): 2.0 min on 16 vCPUs (AMD EPYC)"}, {"method": "PBE0", "program": "our DFT code", "values": {"volume": 6.99, "a": 4.378}, "magnetic_order": "ferromagnetic", "vCPU_hours": 1.6, "longest_run": "Our DFT code, PBE0 single point (3 atoms, 10×10×10 k-mesh, spin-polarised): 2.5 min on 16 vCPUs (Intel Xeon)"}, {"method": "r²SCAN0", "program": "our DFT code", "values": {"volume": 6.96, "a": 4.371}, "magnetic_order": "ferromagnetic", "vCPU_hours": 0.74, "longest_run": "Our DFT code, r²SCAN0 relaxation (3 atoms, 10×10×10 k-mesh, spin-polarised, 4 steps): 48 s on 16 vCPUs (AMD EPYC)"}, {"method": "r²SCANh", "program": "our DFT code", "values": {"volume": 7.06, "a": 4.391}, "magnetic_order": "ferromagnetic", "vCPU_hours": 2.1, "longest_run": "Our DFT code, r²SCANh relaxation (3 atoms, 10×10×10 k-mesh, spin-polarised, 4 steps): 4.2 min on 16 vCPUs (AMD EPYC)"}]}, "without_a_value": [{"methods": ["r²SCAN-L in VASP"], "why": "Our set-up doesn't run it."}]}